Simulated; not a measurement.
{"formula": "Zr3Fe4Ge4", "space_group": "Immm", "property": "electric field gradients and quadrupole couplings", "method": {"name": "r²SCAN", "program": "dft", "known_error": "In our tests on 74 crystals, none a known magnet or with a U, 83 quadrupole couplings lay typically 10% from the measured ones, but small ones can be far off, and in four salts with nearly degenerate d orbitals Fe's Mössbauer splittings were mostly 1.6 to 3 times too large."}, "notes": ["The gradients are for atoms at rest. Vzz is the tensor's principal value of largest size. A coupling is the size of eQVzz/h, for the isotope's tabulated quadrupole moment Q (Stone, IAEA, INDC(NDS)-0833, 2021). A site's number counts its element's sites in the structure's order.", "The gradients are those of the magnetic state, whose order, uneven filling of the orbitals or slight distortion can give a site a gradient or an asymmetry that the structure's symmetry forbids. Where it makes a site's atoms differ, the largest is given. An NQR line leaves out the hyperfine field of that order, which would split it.", "The remaining notes are on the crystal's structure and ground state.", "r²SCAN puts the magnetic metals Cr, Fe and Co too low in energy beside many of their compounds, so one that has been made can seem unstable, most of all where that element is among its competing phases.", "r²SCAN can give a metal moments that are too large, or that the real one lacks, and can choose the wrong order."], "caution": "Some of these results are doubtful; see the notes after them.", "values": {"sites": {"Zr1": {"Vzz_1e21_V_per_m2": -2.52, "asymmetry": 0.55, "isotope": "91Zr", "quadrupole_coupling_size_MHz": 10.7, "highest_NQR_line_MHz": 3.05}, "Zr2": {"Vzz_1e21_V_per_m2": -3.71, "asymmetry": 0.17, "isotope": "91Zr", "quadrupole_coupling_size_MHz": 15.8, "highest_NQR_line_MHz": 4.71}, "Fe": {"Vzz_1e21_V_per_m2": -4.33, "asymmetry": 0.09}, "Ge1": {"Vzz_1e21_V_per_m2": 8.12, "asymmetry": 0.62, "Vzz_axis": "along b (towards a neighbouring Ge)", "isotope": "73Ge", "quadrupole_coupling_size_MHz": 38.5, "highest_NQR_line_MHz": 6.21}, "Ge2": {"Vzz_1e21_V_per_m2": -6.61, "asymmetry": 0.21, "Vzz_axis": "along a", "isotope": "73Ge", "quadrupole_coupling_size_MHz": 31.3, "highest_NQR_line_MHz": 5.2}}}, "structure": {"cell": {"a": 3.975, "b": 6.632, "c": 13.093}, "sites": [["Zr", "2a", 0, 0, 0], ["Zr", "4j", 0.5, 0, 0.3731], ["Fe", "8l", 0, 0.3154, 0.3253], ["Ge", "4h", 0, 0.1986, 0.5], ["Ge", "4i", 0, 0, 0.2208]], "relaxed_in": "r²SCAN", "starting_structure": "a calculated one, made by putting other elements into a structure from the Materials Project or the Crystallography Open Database and relaxing it with the learned potential PET-OMat"}, "ground_state": {"method": "r²SCAN", "program": "dft", "energy_above_hull_meV_per_atom": 36, "magnetic_order": "antiferromagnetic"}, "notes_on_the_results": {"notes": ["By Löwdin's projections, Ge1's p orbital along the axis of Vzz holds 0.97 electrons, and the two across it 1.14 each on average; Ge2's p orbital along the axis of Vzz holds 1.17 electrons, and the two across it 1.12 each on average. These counts move charge from anions to cations, so they compare only between sites with like neighbours, and to about 0.03 electron. In our tests an imbalance of under 0.2 electron followed the gradient poorly.", "At Zr1, Zr2 and Fe, a coarser mesh of k-points may change the gradient by up to a quarter, or by 0.04 × 10²¹ V/m² where it is small.", "The remaining notes are on the crystal's structure and ground state.", "In its magnetic order, a distortion shifts atoms by up to 0.03 Å, which is averaged out in the structure that is given."]}, "run_times": {"this_property": ["r²SCAN single point with electric field gradients, 2 runs (22 atoms, spin-polarised): 60 s (256 k-points) and 3.0 min (576 k-points) on 16 vCPUs (AMD EPYC).", "r²SCAN single point (22 atoms, 256 k-points, spin-polarised): 98 s on 16 vCPUs (AMD EPYC).", "Together these used 91 vCPU-minutes."]}}